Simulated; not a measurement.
{"formula": "Ti5Ir6In", "space_group": "Cmmm", "property": "Bader charges", "method": {"name": "r²SCAN, with Bader's analysis of the density", "program": "our DFT code", "known_error": "In our tests on over 100 crystals, our DFT code's and VASP's mean charges of an element differed by 0.01 e in the median, and by about 0.3 e at most, in perchlorates, where our DFT code's match a calculation with all the electrons."}, "notes": ["A Bader charge is not an oxidation state: in a salt it's usually smaller, and in an alloy it also counts how the atoms share the space.", "Our own script averages the atoms' charges, and gives any maximum of the density on a bond between two like atoms of a non-metal or metalloid to those atoms.", "Electrons between the atoms, as in an electride, count as an atom's unless the density has a maximum there.", "The values leave out spin–orbit coupling."], "structure": {"cell": {"a": 4.166, "b": 12.471, "c": 7.018}, "sites": [["Ti", "2a", 0, 0, 0], ["Ti", "4i", 0, 0.329, 0], ["Ti", "4j", 0, 0.3384, 0.5], ["Ir", "4l", 0, 0.5, 0.23], ["Ir", "8n", 0, 0.1707, 0.2546], ["In", "2d", 0, 0, 0.5]], "relaxed_in": "r²SCAN", "starting_structure": "a calculated one from the Alexandria database"}, "values": {"mean_charges_e": {"Ti": 1.57, "Ir": -1.41, "In": 0.59}, "mean_basin_volumes_Å3": {"Ti": 8.9, "Ir": 20.6, "In": 14.0}}, "ground_state": {"method": "r²SCAN", "program": "our DFT code", "energy_above_hull_meV_per_atom": 37, "magnetic_order": "none"}, "run_times": {"this_property": ["Our DFT code, r²SCAN single point with Bader charges (12 atoms, 480 k-points): 34 s on 4 vCPUs (Intel Xeon)."]}}